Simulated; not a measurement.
{"property": "hyperfine couplings of a paramagnetic defect, as ESR and ENDOR would see them", "host": "α-Al₂O₃", "formula": "Al2O3", "defect": "Zn on a site of Al next to a vacancy of Al", "symbol": "Zn_Al–v_Al", "charge": -1, "spin_S": "3/2", "method": "Every coupling is calculated by DFT, and not measured, in the plane-wave PAW program VASP 6.6.1 (a patched build), with the tensors as in Szász, Hornos, Marsman and Gali (Phys. Rev. B 88, 075202). Each is under its method's name: the screened hybrid HSE06; DD-PBE0, an unscreened hybrid with a share of 1/ε∞ = 0.322 of exact exchange (with ε∞ from r²SCAN in our DFT code); the meta-GGA r²SCAN; or the GGA PBEsol. With less exact exchange a trapped carrier tends to spread further. The cell has 190 sites, on r²SCAN's lattice from our DFT code, with the Γ point alone, a cutoff of 400 eV and the PAW files Al_GW, O and Zn_GW. The starting structure and the spin came from an earlier search over sites, shapes and spins, in r²SCAN and HSE06 in our DFT code. HSE06 relaxed it at that spin, aiming at forces under 0.05 eV/Å. Each method was then made self-consistent at that one structure and spin, from HSE06's orbitals. The contact term includes VASP's perturbative term for the core's polarisation at O, which VASP finds with a GGA's potential in every method. It leaves out the frozen core's polarisation at Al and Zn. No zero-field splitting is given, since this method can't give one for spins on heavier atoms or on separate anions. The calculation is scalar-relativistic, with no spin–orbit coupling, and so has no g shift and no orbital term. It has no vibrations either. Nuclear spins, moments and abundances are from EasySpin's table, after Stone (IAEA INDC(NDS)-0658 and 0650). For Zn the quadrupole moment is from Stone's later table (INDC(NDS)-0833).", "lab_check": "For nuclei other than transition-metal guests' own, the method passed its check against 73 measured couplings of 45 centres: HSE06's median error in a coupling's size was 7%, with 65 within 30%. DD-PBE0's was 7%, r²SCAN's 10% and PBEsol's 19%. HSE06's median error in 16 measured quadrupole couplings' sizes was 8%, and 58 of 71 centres had the point group of their source's model. Signs weren't checked, and many of the measured values were read from abstracts or from others' tables. Another 8 measured centres have no finished calculation.", "known_error": "In tests in HSE06 on a few centres, the largest coupling of the atom with the most spin changed by up to 7% in a cell twice as large (5 centres, in SiC, AlN, Si₃N₄ and HfO₂), by up to 3% with a higher cutoff and finer grids (9 centres), and by under 1% when relaxed further (10). In the first two of those tests, weaker couplings changed by up to 11% and 6%. All of those were at the Γ point. For five more centres in smaller cells of InGaZnO₄, In₂O₃ and ZnO, three of them at a mean-value point, the higher cutoff and finer grids changed none by over 4%. In narrower gaps the spin reaches further, and the errors are larger: for Se⁺ in Si, in PBEsol, 512 sites on a mesh changed the nearest Si's coupling by about 20%, and a weaker one by over a factor of two. Each PAW file was tested on a few small radicals or free ions, against all-electron X2C in PySCF in the same functional, with the coupling's operator by our own code. Each isotope below has VASP's error in a for the worst test with s-like spin, and for the worst with pure p or d spin, whose a comes from polarisation alone, where there was such a test. Those errors are percentages of the all-electron HSE06 value, and a positive one lies on the side away from zero. With p or d spin, much of r²SCAN's and PBEsol's difference from HSE06 in a is this error in the core's treatment, so b and the atoms' spins compare the functionals more fairly. The field gradients weren't tested in that way. Quadrupole couplings of B, Zn, Ga, Ge and In may be somewhat off. Searching 61 defects again, with three times the random moves, found a lower state at 7 of their 183 stable charges (4%).", "definitions": "Couplings are for H = S·A·I, with the state's whole spin S, and include the sign of the isotope's magnetic moment. The isotropic part a is the contact term. The axial part b is half of the dipolar principal value of largest size, so an axial tensor has a + 2b along its axis and a − b across it. At g = 2, 28.0 MHz splits a line by 1 mT. Vzz is the electric field gradient's principal value of largest size, and η is |Vxx − Vyy|/|Vzz|. In the methods other than HSE06, b and Vzz are from the principal values whose axes lie nearest to HSE06's. An atom's spin is the net spin, in electrons, of all the space that is nearer to it than to any other atom, so a vacancy's is shared among its neighbours. The parts by angular momentum are those within its PAW sphere, which misses much of a diffuse orbital and can take in some of a neighbour's. Places are in Å from the defect's middle. They and the axes are in the Cartesian frame of the primitive cell below. A small v is a vacancy.", "notes": ["Another state, with Sz = 1/2, was relaxed too, and in HSE06 lies 0.01 eV above this one, which is too close to tell which is the ground state. That one has opposed spins, and so is a mixture of spin states, whose own energies usually lie further apart.", "The quadrupole coupling of Al may be somewhat too small, through its PAW file."], "structure_in_HSE06": {"in_words": "One Zn lies on a 6-fold site of Al, with 6 O at 1.93 to 2.18 Å. A 6-fold site of Al is empty, 3.62 Å from the Zn.", "atoms_as_element_x_y_z_spin": ["Zn 1.20 -0.69 1.16 0.03", "O 2.98 -0.80 1.89 0.01", "O -0.28 -0.82 -0.38 0.76", "O 0.16 -2.18 1.88 0.03", "O 0.39 0.94 1.85 0.02", "O -3.07 0.57 -0.30 0.78", "O -1.94 -0.66 -2.56 0.06", "O -0.37 2.39 -0.30 0.78", "O -1.98 2.01 -2.58 0.02", "O 0.35 0.69 -2.60 0.02", "O 1.92 -1.96 -0.39 0.10", "O 1.92 0.64 -0.40 0.01", "Al -1.18 0.69 -3.60 0.00"]}, "spin_on_all_atoms_by_element": {"HSE06": {"Al": -0.04, "O": 3.0, "Zn": 0.03}, "DD-PBE0": {"Al": -0.04, "O": 3.01, "Zn": 0.03}, "r²SCAN": {"Al": -0.04, "O": 2.98, "Zn": 0.06}, "PBEsol": {"Al": -0.01, "O": 2.93, "Zn": 0.08}}, "isotopes": {"⁶⁷Zn": {"I": "5/2", "γ/2π_MHz/T": 2.669, "Q_barn": 0.122, "natural_abundance_percent": 4.1, "tests_on_radicals": {"with s-like spin": {"all_electron_a_in_HSE06_MHz": 577, "VASP's_error_percent": {"HSE06": -2, "r²SCAN": -1, "PBEsol": 0}}, "VASP's_error_in_b_in_HSE06_percent": 3}}, "¹⁷O": {"I": "5/2", "γ/2π_MHz/T": -5.774, "Q_barn": -0.0256, "natural_abundance_percent": 0.038, "tests_on_radicals": {"with s-like spin": {"all_electron_a_in_HSE06_MHz": -275, "VASP's_error_percent": {"HSE06": 3, "r²SCAN": 15, "PBEsol": 6}}, "with pure p spin": {"all_electron_a_in_HSE06_MHz": -58.8, "VASP's_error_percent": {"HSE06": 5, "r²SCAN": 69, "PBEsol": 19}}, "VASP's_error_in_b_in_HSE06_percent": 2}}, "²⁷Al": {"I": "5/2", "γ/2π_MHz/T": 11.103, "Q_barn": 0.1466, "natural_abundance_percent": 100.0, "tests_on_radicals": {"with s-like spin": {"all_electron_a_in_HSE06_MHz": 640, "VASP's_error_percent": {"HSE06": -1, "r²SCAN": -5, "PBEsol": 0}}, "with pure p spin": {"all_electron_a_in_HSE06_MHz": -118, "VASP's_error_percent": {"HSE06": 4, "r²SCAN": 11, "PBEsol": -4}}, "VASP's_error_in_b_in_HSE06_percent": 0}}}, "about_the_shells": "No symmetry was imposed on the runs. The approximate point group has those of the crystal's operations that keep the nearby atoms within 0.07 Å (0.2 Å in a flexible network, if its bonds match), and the main spins and their couplings within 15%, in HSE06 or on a mesh if one was run. Spins and tensors are averaged over it, since the supercell and its k-point often have less symmetry than the defect. Where they split like nuclei by more than that, the group found is too low. A shell is the nuclei of one element that lie about as far from the defect's middle and whose principal values match within about 5% of the largest, by symmetry or by chance. Its values are their mean, and its place, neighbours and axis are those of one of them. Only the defect's own atoms, those with the most spin and the most strongly coupled are given, and none that lies nearly as close to the defect's image in the next cell. The values are for one frozen structure, whose spin can be gathered on fewer atoms than ESR finds. A real centre that hops or tunnels between like distortions shows their average, and one on another of the host's sites may differ.", "approximate_point_group": "C1", "shells": [{"nucleus": "⁶⁷Zn", "count": 1, "role": "the defect's own", "place_Å": "1.20 -0.69 1.16", "from_the_nearest_atom_with_the_most_spin_Å": 4.69, "neighbours": "6 O at 1.93 to 2.18 Å", "spin_on_each_atom": {"HSE06": 0.035, "DD-PBE0": 0.027, "r²SCAN": 0.061, "PBEsol": 0.081}, "spin_in_its_sphere_in_HSE06": {"s": -0.007, "p": -0.006, "d": 0.046}, "isotropic_a_MHz": {"HSE06": -9.8, "DD-PBE0": -9.42, "r²SCAN": -10.7, "PBEsol": -7.84}, "axial_b_MHz": {"HSE06": 1.9, "DD-PBE0": 1.64, "r²SCAN": 2.75, "PBEsol": 3.19}, "principal_values_in_HSE06_MHz": [-12.1, -11.3, -6.01], "axis_of_b_in_HSE06": "0.75 0.00 0.66", "quadrupole_coupling_eQVzz/h_MHz": {"HSE06": 14.9, "DD-PBE0": 14.7, "r²SCAN": 16.6, "PBEsol": 16.9}, "η_in_HSE06": 0.16}, {"nucleus": "¹⁷O", "count": 1, "place_Å": "-0.37 2.39 -0.30", "from_the_nearest_atom_with_the_most_spin_Å": 3.26, "neighbours": "3 Al at 1.87 to 1.93 Å", "spin_on_each_atom": {"HSE06": 0.781, "DD-PBE0": 0.818, "r²SCAN": 0.695, "PBEsol": 0.573}, "spin_in_its_sphere_in_HSE06": {"s": 0.012, "p": 0.64}, "isotropic_a_MHz": {"HSE06": -16.4, "DD-PBE0": -18.4, "r²SCAN": -29.9, "PBEsol": -8.92}, "core's_part_of_a_in_HSE06_MHz": 34.0, "axial_b_MHz": {"HSE06": -40.6, "DD-PBE0": -42.3, "r²SCAN": -36.6, "PBEsol": -29.5}, "principal_values_in_HSE06_MHz": [-97.7, 24.2, 24.1], "axis_of_b_in_HSE06": "0.36 0.93 -0.01", "quadrupole_coupling_eQVzz/h_MHz": {"HSE06": -13.1, "DD-PBE0": -13.8, "r²SCAN": -11.2, "PBEsol": -8.33}, "η_in_HSE06": 0.2}, {"nucleus": "¹⁷O", "count": 1, "role": "the one with the most spin in HSE06", "place_Å": "-3.07 0.57 -0.30", "neighbours": "3 Al at 1.87 to 1.94 Å", "spin_on_each_atom": {"HSE06": 0.783, "DD-PBE0": 0.819, "r²SCAN": 0.701, "PBEsol": 0.574}, "spin_in_its_sphere_in_HSE06": {"s": 0.012, "p": 0.641}, "isotropic_a_MHz": {"HSE06": -16.4, "DD-PBE0": -18.3, "r²SCAN": -30.1, "PBEsol": -8.76}, "core's_part_of_a_in_HSE06_MHz": 34.0, "axial_b_MHz": {"HSE06": -40.6, "DD-PBE0": -42.3, "r²SCAN": -36.8, "PBEsol": -29.4}, "principal_values_in_HSE06_MHz": [-97.7, 24.3, 24.2], "axis_of_b_in_HSE06": "0.99 0.15 -0.01", "quadrupole_coupling_eQVzz/h_MHz": {"HSE06": -13.1, "DD-PBE0": -13.8, "r²SCAN": -11.3, "PBEsol": -8.25}, "η_in_HSE06": 0.22}, {"nucleus": "¹⁷O", "count": 1, "place_Å": "-0.28 -0.82 -0.38", "from_the_nearest_atom_with_the_most_spin_Å": 3.12, "neighbours": "2 Al at 1.85 to 1.91 Å and 1 Zn at 2.14 Å", "spin_on_each_atom": {"HSE06": 0.761, "DD-PBE0": 0.802, "r²SCAN": 0.682, "PBEsol": 0.632}, "spin_in_its_sphere_in_HSE06": {"s": 0.012, "p": 0.625}, "isotropic_a_MHz": {"HSE06": -15.9, "DD-PBE0": -17.8, "r²SCAN": -29.3, "PBEsol": -9.76}, "core's_part_of_a_in_HSE06_MHz": 33.0, "axial_b_MHz": {"HSE06": -38.6, "DD-PBE0": -40.6, "r²SCAN": -33.3, "PBEsol": -24.4}, "principal_values_in_HSE06_MHz": [-93.0, 23.6, 21.8], "axis_of_b_in_HSE06": "0.77 -0.39 0.51", "quadrupole_coupling_eQVzz/h_MHz": {"HSE06": -13.9, "DD-PBE0": -14.7, "r²SCAN": -11.8, "PBEsol": -8.42}, "η_in_HSE06": 0.38}, {"nucleus": "¹⁷O", "count": 1, "place_Å": "-0.46 4.67 -0.32", "from_the_nearest_atom_with_the_most_spin_Å": 4.86, "neighbours": "4 Al at 1.86 to 2.07 Å", "spin_on_each_atom": {"HSE06": 0.141, "DD-PBE0": 0.129, "r²SCAN": 0.144, "PBEsol": 0.145}, "spin_in_its_sphere_in_HSE06": {"s": 0.005, "p": 0.124}, "isotropic_a_MHz": {"HSE06": -11.6, "DD-PBE0": -12.4, "r²SCAN": -12.8, "PBEsol": -8.12}, "core's_part_of_a_in_HSE06_MHz": 6.7, "axial_b_MHz": {"HSE06": -8.22, "DD-PBE0": -7.62, "r²SCAN": -8.28, "PBEsol": -7.91}, "principal_values_in_HSE06_MHz": [-28.0, -3.42, -3.36], "axis_of_b_in_HSE06": "-0.06 0.99 -0.11", "quadrupole_coupling_eQVzz/h_MHz": {"HSE06": 3.42, "DD-PBE0": 3.32, "r²SCAN": 3.27, "PBEsol": 3.15}, "η_in_HSE06": 0.71}, {"nucleus": "¹⁷O", "count": 1, "place_Å": "-5.01 -0.65 -0.31", "from_the_nearest_atom_with_the_most_spin_Å": 2.28, "neighbours": "4 Al at 1.86 to 2.07 Å", "spin_on_each_atom": {"HSE06": 0.141, "DD-PBE0": 0.129, "r²SCAN": 0.143, "PBEsol": 0.14}, "spin_in_its_sphere_in_HSE06": {"s": 0.005, "p": 0.124}, "isotropic_a_MHz": {"HSE06": -11.3, "DD-PBE0": -12.1, "r²SCAN": -12.4, "PBEsol": -7.61}, "core's_part_of_a_in_HSE06_MHz": 6.7, "axial_b_MHz": {"HSE06": -8.2, "DD-PBE0": -7.62, "r²SCAN": -8.23, "PBEsol": -7.65}, "principal_values_in_HSE06_MHz": [-27.7, -3.1, -3.04], "axis_of_b_in_HSE06": "0.83 0.55 0.11", "quadrupole_coupling_eQVzz/h_MHz": {"HSE06": 3.39, "DD-PBE0": 3.29, "r²SCAN": 3.25, "PBEsol": 3.09}, "η_in_HSE06": 0.7}, {"nucleus": "¹⁷O", "count": 1, "place_Å": "1.92 -1.96 -0.39", "from_the_nearest_atom_with_the_most_spin_Å": 5.6, "neighbours": "3 Al at 1.82 to 2.01 Å and 1 Zn at 2.13 Å", "spin_on_each_atom": {"HSE06": 0.099, "DD-PBE0": 0.089, "r²SCAN": 0.107, "PBEsol": 0.126}, "spin_in_its_sphere_in_HSE06": {"s": 0.004, "p": 0.088}, "isotropic_a_MHz": {"HSE06": -8.43, "DD-PBE0": -8.81, "r²SCAN": -9.21, "PBEsol": -6.21}, "core's_part_of_a_in_HSE06_MHz": 4.72, "axial_b_MHz": {"HSE06": -5.77, "DD-PBE0": -5.31, "r²SCAN": -6.08, "PBEsol": -6.61}, "principal_values_in_HSE06_MHz": [-20.0, -2.7, -2.6], "axis_of_b_in_HSE06": "0.79 -0.46 -0.40", "quadrupole_coupling_eQVzz/h_MHz": {"HSE06": 2.44, "DD-PBE0": 2.45, "r²SCAN": 2.25, "PBEsol": 2.24}, "η_in_HSE06": 0.45}, {"nucleus": "²⁷Al", "count": 2, "place_Å": "-1.20 3.47 1.06", "from_the_nearest_atom_with_the_most_spin_Å": 3.71, "neighbours": "6 O at 1.82 to 2.00 Å", "spin_on_each_atom": {"HSE06": -0.006, "DD-PBE0": -0.007, "r²SCAN": -0.005, "PBEsol": -0.003}, "spin_in_its_sphere_in_HSE06": {"s": -0.003, "p": -0.004, "d": -0.001}, "isotropic_a_MHz": {"HSE06": -8.17, "DD-PBE0": -8.38, "r²SCAN": -7.08, "PBEsol": -6.0}, "axial_b_MHz": {"HSE06": 0.48, "DD-PBE0": 0.5, "r²SCAN": 0.4, "PBEsol": 0.33}, "principal_values_in_HSE06_MHz": [-8.73, -8.56, -7.21], "axis_of_b_in_HSE06": "-0.22 0.81 0.54", "quadrupole_coupling_eQVzz/h_MHz": {"HSE06": 3.37, "DD-PBE0": 3.38, "r²SCAN": 3.32, "PBEsol": 3.51}, "η_in_HSE06": 0.51}], "agreement_between_methods": {"about": "Each is against HSE06. The overlap is 1 − Σ|s − s′|/Σ(|s| + |s′|) over all atoms, and is 1 where their spins are the same. The counts and the mean are over the shells above that have a principal value of 5 MHz or more in HSE06, and the mean is of the changes' sizes, in the principal value whose axis lies nearest to that of HSE06's largest.", "DD-PBE0": {"overlap_of_the_atoms'_spins": 0.96, "shells_with_the_same_sign_of_a": "8 of 8", "same_strongest_shell": true, "mean_change_in_the_largest_principal_value_percent": 4}, "r²SCAN": {"overlap_of_the_atoms'_spins": 0.92, "shells_with_the_same_sign_of_a": "8 of 8", "same_strongest_shell": false, "mean_change_in_the_largest_principal_value_percent": 8}, "PBEsol": {"overlap_of_the_atoms'_spins": 0.82, "shells_with_the_same_sign_of_a": "8 of 8", "same_strongest_shell": true, "mean_change_in_the_largest_principal_value_percent": 20}}, "host_crystal": {"space_group": "R-3c", "primitive_cell_Å": ["-4.7596 0.0000 0.0000", "2.3798 -4.1219 0.0000", "-2.3798 1.3740 4.3321"], "supercell_matrix": [[-2, -3, -1], [0, 2, -1], [3, 0, -1]], "nearest_image_Å": 12.7}, "run_times": ["a rough start in PBEsol or PBEsol+U, an HSE06 relaxation, and the couplings in HSE06 and then in the three other methods, in VASP (189 atoms): 5,720 s on 16 vCPUs (AMD EPYC).", "a rough start in PBEsol or PBEsol+U and an HSE06 relaxation of the other state, in VASP (189 atoms): 3,003 s on 16 vCPUs (Intel Xeon)."]}